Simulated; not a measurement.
{"formula": "SrLa3Pd8", "space_group": "P3m1", "property": "electric field gradients and quadrupole couplings", "method": {"name": "r²SCAN", "program": "our DFT code", "known_error": "In our tests on 74 crystals, 83 quadrupole couplings of various elements lay typically 10% from the measured ones, and within 25% four times in five, though small ones can be far off."}, "notes": ["The gradients are for atoms at rest. Vzz is the tensor's principal value of largest size. A coupling is the size of eQVzz/h, for the isotope's tabulated quadrupole moment Q (Stone, IAEA, INDC(NDS)-0833, 2021). A site's number counts its element's sites in the structure's order."], "caution": "Some of these results are doubtful; see the notes after them.", "values": {"sites": {"Sr": {"Vzz_1e21_V_per_m2": -0.43, "asymmetry": 0.0, "isotope": "87Sr", "quadrupole_coupling_size_MHz": 3.17, "highest_NQR_line_MHz": 0.529}, "La1": {"Vzz_1e21_V_per_m2": -0.76, "asymmetry": 0.0, "Vzz_axis": "along c (towards a neighbouring Sr)", "isotope": "139La", "quadrupole_coupling_size_MHz": 3.8, "highest_NQR_line_MHz": 0.814}, "La2": {"Vzz_1e21_V_per_m2": -1.12, "asymmetry": 0.0, "Vzz_axis": "along c (towards a neighbouring La)", "isotope": "139La", "quadrupole_coupling_size_MHz": 5.58, "highest_NQR_line_MHz": 1.19}, "La3": {"Vzz_1e21_V_per_m2": 0.04}, "Pd1": {"Vzz_1e21_V_per_m2": -12.2, "asymmetry": 0.0, "isotope": "105Pd", "quadrupole_coupling_size_MHz": 194, "highest_NQR_line_MHz": 58.3}, "Pd2": {"Vzz_1e21_V_per_m2": -10.4, "asymmetry": 0.0, "isotope": "105Pd", "quadrupole_coupling_size_MHz": 165, "highest_NQR_line_MHz": 49.6}, "Pd3": {"Vzz_1e21_V_per_m2": -10.6, "asymmetry": 0.38, "isotope": "105Pd", "quadrupole_coupling_size_MHz": 170, "highest_NQR_line_MHz": 49.6}, "Pd4": {"Vzz_1e21_V_per_m2": -10.8, "asymmetry": 0.64, "isotope": "105Pd", "quadrupole_coupling_size_MHz": 172, "highest_NQR_line_MHz": 48.4}}}, "structure": {"cell": {"a": 5.53, "c": 9.122}, "sites": [["Sr", "1a", 0, 0, 0], ["La", "1a", 0, 0, 0.367], ["La", "1b", "1/3", "2/3", 0.5024], ["La", "1b", "1/3", "2/3", 0.8768], ["Pd", "1c", "2/3", "1/3", 0.4379], ["Pd", "1c", "2/3", "1/3", 0.9374], ["Pd", "3d", 0.4996, 0.5004, 0.1898], ["Pd", "3d", 0.8338, 0.1662, 0.6853]], "relaxed_in": "r²SCAN", "starting_structure": "a calculated one from the Alexandria database"}, "ground_state": {"method": "r²SCAN", "program": "our DFT code", "energy_above_hull_meV_per_atom": 70, "magnetic_order": "none"}, "notes_on_the_results": {"notes": ["At La3, a coarser mesh of k-points changes the gradient by 79%.", "The gradient at Pd1, Pd2, Pd3 and Pd4 is what is left of large parts that cancel. In our repeats of gradients over 0.3 × 10²¹ V/m² that passed our other checks, our DFT code's and VASP's sizes differed by over a quarter at 3 of 36 sites of Pd and 12 of 55 of Pt.", "At Sr, Pd1, Pd2, Pd3 and Pd4, a coarser mesh of k-points may change the gradient by up to a quarter, or by 0.04 × 10²¹ V/m² where it is small.", "At La3 the asymmetry comes out as 0.00, with Vzz along c (towards a neighbouring La), and 139La's coupling and highest NQR line as 0.198 and 0.042 MHz. Only Vzz is given as a value, and it shows only that the gradient is near zero, since in a metal so small a one may be mostly the k-mesh's noise."]}, "run_times": {"this_property": ["Our DFT code, r²SCAN single point with electric field gradients (12 atoms, 972 k-points): 49 s on 16 vCPUs (Intel Xeon).", "Our DFT code, r²SCAN single point with electric field gradients (12 atoms, 450 k-points): 86 s on 4 vCPUs (Intel Xeon).", "Together these used 19 vCPU-minutes."]}}